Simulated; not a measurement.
{"formula": "CsTaI6", "space_group": "C2/c", "property": "effective masses", "method": {"name": "r²SCAN+rVV10 without spin–orbit coupling or phonons, as the bare bands' conductivity masses, averaged over each edge's carriers at 300 K", "program": "The DFT code and BoltzTraP2 26.3.1", "known_error": "In our tests against HSE06 with spin–orbit coupling, r²SCAN's mean masses were 8% off for the electrons of 12 semiconductors and 13% off for the holes of nine, which were mostly too light."}, "notes": ["A carrier's mass is the harmonic mean over directions.", "The distance to the next band is the least at one k-point, among the states within 0.1 eV of the edge.", "Spin–orbit coupling on its heavy atoms can change the masses markedly.", "Coordinates of k are in the reciprocal axes of the conventional cell.", "The remaining notes are on the crystal's structure and ground state.", "The gap of a halide in r²SCAN+rVV10 is typically 25 to 35% too narrow, by our tests.", "With spin–orbit coupling a gap in r²SCAN+rVV10 is usually too narrow, so it needn't be nearer the real one than the gap without."], "values": {"electron_mass_mₑ": 1.9, "electron_masses_by_direction_mₑ": {"along b": 1.5, "at 10° from c": 1.8, "at 10° from the normal to the bc plane": 2.5}, "electron_density_of_states_mass_mₑ": 3.3, "effective_density_of_conduction_states_at_300_K_per_cm3": 1.5e+20, "conduction_bottom_at": "zone-boundary point k = (0.5, 0.5, −0.5)", "distance_to_the_next_conduction_band_eV": 0.0, "hole_mass_mₑ": 1.0, "hole_masses_by_direction_mₑ": {"along a": 0.43, "along b": 1.9, "normal to the ab plane": 18}, "hole_density_of_states_mass_mₑ": 2.0, "effective_density_of_valence_states_at_300_K_per_cm3": 6.9e+19, "valence_top_at": "Γ", "distance_to_the_next_valence_band_eV": 0.0}, "structure": {"cell": {"a": 13.571, "b": 7.075, "c": 13.753, "beta": 101.44}, "sites": [["Cs", "4e", 0, 0.0854, 0.25], ["Ta", "4c", 0.25, 0.25, 0], ["I", "8f", 0.0739, 0.4038, 0.8946], ["I", "8f", 0.147, 0.0693, 0.5346], ["I", "8f", 0.2124, 0.4121, 0.1712]], "relaxed_in": "r²SCAN+rVV10", "starting_structure": "a calculated one from the Materials Project"}, "ground_state": {"method": "r²SCAN+rVV10", "program": "dft", "energy_above_hull_meV_per_atom": 0, "magnetic_order": "none"}, "notes_on_the_results": {"notes": ["The conduction band comes within 0.02 eV of its bottom at Γ too."]}, "run_times": {"this_property": ["r²SCAN+rVV10 single point with band energies, 6 runs (16 atoms, 16 k-points): from 13 s (bands at 25 k-points) to 64 s (bands at 320 k-points) on 16 vCPUs (AMD EPYC), summing to 4.4 min.", "BoltzTraP2, band interpolation and Boltzmann transport (16 atoms, 13 bands, 702 irreducible k-points): 19 s on 4 vCPUs (AMD EPYC).", "Together these used 72 vCPU-minutes."]}}